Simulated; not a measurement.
{"material": "MoSi₂N₄ on PtSSe", "family": "stacked monolayers of unlike semiconductors", "design": {"first": "PtSSe", "second": "MoSi2N4"}, "what": "The band offsets of one monolayer on another. The barrier for an electron is the second sheet's conduction edge less the first's, and for a hole the first's valence edge less the second's. Where a sheet's two faces are of different elements, the one named last faces the other sheet. A polar sheet's free structure may be given either way up. No sheet's stability was tested. Structures are Cartesian, in Å.", "method": "Each free sheet is relaxed in r²SCAN+rVV10 within its structure type, after a rough relaxation in PBEsol. Its band edges against the vacuum are HSE06's, with r²SCAN's shift by spin–orbit coupling. A slightly strained common cell, relaxed in r²SCAN+rVV10, adds the dipole that joining makes. It stands for a twisted or incommensurate stack, on which the spacing and binding depend. The sheets' mixing of states and screening of each other are left out, as are excitons, and an alloy is one ordered cell. All is in VASP, without spin polarisation.", "check_against_measurements": {"summary": "No barrier for electrons was scored against a measurement in this family. Five between dichalcogenides of Mo, W or Pt were missed by 0.07 eV on average (Baranowski 2017, Li 2021, Catanzaro 2023, Zhao 2024, Zhang 2025). The one that was found for another sheet, from MoS₂ into BN, is converted from two measurements for holes that disagree (Xing 2020, Huberich 2026), and the calculation is 1.3 eV under their mean. The barrier for holes failed its check, mostly through doubtful measurements that it missed by up to 2.8 eV, as from WSe₂ into SnS₂ (Zribi 2019). It was 0.4 to 0.5 eV too small into BN from three dichalcogenides (Ulstrup 2019, Sushko 2020, Magorrian 2022), and 0.4 too large from MoSe₂ into PbI₂ (Xiao 2020). From WS₂ into GaS it is 0.97 eV, against 0.58 for stoichiometric GaS and 0.92 for a sulphur-poor film (Lu 2021). The least change below is a guess from those misses. No binding energy was checked.", "properties": {"barrier for electrons": {"bar": "unchecked", "least_change_taken_as_resolved": "0.6 eV"}}, "failed": {"barrier for holes": "an error in a change of 1.12 eV, against a bar of 0.35 and 1.07 for predicting no change, mostly through three doubtful measurements among nine"}}, "caution": "Some of these results are doubtful; see the notes after them.", "first": {"name": "PtSSe", "formula": "PtSeS", "structure_type": "octahedra, like CdI₂", "edges_against_the_facing_vacuum_eV": {"r2SCAN": {"valence": -5.9, "conduction": -4.115}, "HSE06": {"valence": -6.179, "conduction": -3.911}, "HSE06_with_spin_orbit_shift": {"valence": -6.042, "conduction": -3.931}}, "edges_in_this_cell's_zone": ["Γ", "0.45 Å⁻¹ from Γ"], "gap_eV": 2.111, "least_direct_gap_eV": 2.29, "vacuum_rise_from_far_to_facing_side_eV": -0.744, "before_relaxing": {"symbols": ["S", "Pt", "Se"], "cell": [[3.4463, 0.0, 0.0], [-1.72315, 2.984583, 0.0], [0.0, 0.0, 16.970596]], "positions": [[-0.0, 1.989722, 7.0], [0.0, 0.0, 8.359818], [1.72315, 0.994861, 9.970596]]}, "relaxed": {"symbols": ["S", "Pt", "Se"], "cell": [[3.606292, 0.0, 0.0], [-1.803146, 3.12314, 0.0], [0.0, 0.0, 16.576884]], "positions": [[-0.0, 2.082093, 7.0], [-0.0, 0.0, 8.224162], [1.803146, 1.041047, 9.576884]]}}, "second": {"name": "MoSi2N4", "formula": "MoSi2N4", "structure_type": "seven planes, like MoSi₂N₄", "edges_against_the_facing_vacuum_eV": {"r2SCAN": {"valence": -5.444, "conduction": -3.516}, "HSE06": {"valence": -5.892, "conduction": -3.493}, "HSE06_with_spin_orbit_shift": {"valence": -5.893, "conduction": -3.497}}, "edges_in_this_cell's_zone": ["Γ", "K"], "gap_eV": 2.396, "least_direct_gap_eV": 2.538, "vacuum_rise_from_far_to_facing_side_eV": -0.0, "before_relaxing": {"symbols": ["N", "Si", "N", "Mo", "N", "Si", "N"], "cell": [[2.9484, 0.0, 0.0], [-1.4742, 2.553389, 0.0], [0.0, 0.0, 21.283563]], "positions": [[1.4742, 0.85113, 7.0], [0.0, 1.70226, 7.643982], [0.0, 1.70226, 9.463982], [0.0, 0.0, 10.641782], [0.0, 1.70226, 11.819581], [0.0, 1.70226, 13.639581], [1.4742, 0.85113, 14.283563]]}, "relaxed": {"symbols": ["N", "Si", "N", "Mo", "N", "Si", "N"], "cell": [[2.891217, 0.0, 0.0], [-1.445609, 2.503867, 0.0], [0.0, 0.0, 20.957404]], "positions": [[1.445609, 0.834622, 7.0], [0.0, 1.669245, 7.495911], [0.0, 1.669245, 9.231317], [0.0, -0.0, 10.478702], [0.0, 1.669245, 11.726088], [0.0, 1.669245, 13.461494], [1.445609, 0.834622, 13.957404]]}}, "alignment": "type I, with both carriers lowest in PtSSe", "barriers_from_first_into_second_eV": {"electron": 0.279, "hole": 0.006}, "stack": {"principal_strains": [[-0.0181, -0.0181], [0.0191, 0.0191]], "spacing_A": 3.397, "rigid_binding_meV_per_A2": 17.34, "rise_of_second_sheet_by_the_dipole_eV": -0.155, "before_relaxing": {"symbols": ["S", "Pt", "Se", "S", "Pt", "Se", "S", "Pt", "Se", "S", "Pt", "Se", "S", "Pt", "Se", "S", "Pt", "Se", "S", "Pt", "Se", "S", "Pt", "Se", "S", "Pt", "Se", "N", "Si", "N", "Mo", "N", "Si", "N", "N", "Si", "N", "Mo", "N", "Si", "N", "N", "Si", "N", "Mo", "N", "Si", "N", "N", "Si", "N", "Mo", "N", "Si", "N", "N", "Si", "N", "Mo", "N", "Si", "N", "N", "Si", "N", "Mo", "N", "Si", "N", "N", "Si", "N", "Mo", "N", "Si", "N", "N", "Si", "N", "Mo", "N", "Si", "N", "N", "Si", "N", "Mo", "N", "Si", "N", "N", "Si", "N", "Mo", "N", "Si", "N", "N", "Si", "N", "Mo", "N", "Si", "N", "N", "Si", "N", "Mo", "N", "Si", "N", "N", "Si", "N", "Mo", "N", "Si", "N"], "cell": [[10.623484, 0.0, 0.0], [-5.311742, 9.200207, 0.0], [0.0, 0.0, 26.666288]], "positions": [[-0.0, 2.04449, 7.0], [0.0, 0.0, 8.224162], [1.770581, 1.022246, 9.576884], [-1.770581, 5.111226, 7.0], [-1.770581, 3.066736, 8.224162], [-0.0, 4.088981, 9.576884], [-3.541162, 8.177961, 7.0], [-3.541162, 6.133471, 8.224162], [-1.770581, 7.155717, 9.576884], [3.541161, 2.04449, 7.0], [3.541161, 0.0, 8.224162], [5.311742, 1.022246, 9.576884], [1.77058, 5.111226, 7.0], [1.77058, 3.066736, 8.224162], [3.541161, 4.088981, 9.576884], [-1e-06, 8.177961, 7.0], [-0.0, 6.133471, 8.224162], [1.77058, 7.155717, 9.576884], [7.082322, 2.04449, 7.0], [7.082322, 0.0, 8.224162], [8.852903, 1.022246, 9.576884], [5.311741, 5.111226, 7.0], [5.311742, 3.066736, 8.224162], [7.082322, 4.088981, 9.576884], [3.541161, 8.177961, 7.0], [3.541161, 6.133471, 8.224162], [5.311741, 7.155717, 9.576884], [7.256123, 2.764931, 19.666288], [7.664719, 1.113611, 19.170377], [7.664719, 1.113611, 17.434971], [8.890506, 2.293125, 16.187586], [7.664719, 1.113611, 14.9402], [7.664719, 1.113611, 13.204794], [7.256123, 2.764931, 12.708884], [5.213146, 4.888055, 19.666288], [5.621741, 3.236736, 19.170377], [5.621741, 3.236736, 17.434971], [6.847528, 4.416249, 16.187586], [5.621741, 3.236736, 14.9402], [5.621741, 3.236736, 13.204794], [5.213146, 4.888055, 12.708884], [4.395955, 2.057223, 19.666288], [4.80455, 0.405903, 19.170377], [4.80455, 0.405903, 17.434971], [6.030337, 1.585416, 16.187586], [4.80455, 0.405903, 14.9402], [4.80455, 0.405903, 13.204794], [4.395955, 2.057223, 12.708884], [3.170168, 7.01118, 19.666288], [3.578763, 5.35986, 19.170377], [3.578763, 5.35986, 17.434971], [4.80455, 6.539374, 16.187586], [3.578763, 5.35986, 14.9402], [3.578763, 5.35986, 13.204794], [3.170168, 7.01118, 12.708884], [2.352977, 4.180347, 19.666288], [2.761572, 2.529027, 19.170377], [2.761572, 2.529027, 17.434971], [3.987359, 3.708541, 16.187586], [2.761572, 2.529027, 14.9402], [2.761572, 2.529027, 13.204794], [2.352977, 4.180347, 12.708884], [1.535786, 1.349514, 19.666288], [-3.367361, 8.898401, 19.170377], [-3.367361, 8.898401, 17.434971], [3.170169, 0.877708, 16.187586], [-3.367361, 8.898401, 14.9402], [-3.367361, 8.898401, 13.204794], [1.535786, 1.349514, 12.708884], [1.12719, 9.134305, 19.666288], [1.535786, 7.482985, 19.170377], [1.535786, 7.482985, 17.434971], [2.761573, 8.662499, 16.187586], [1.535786, 7.482985, 14.9402], [1.535786, 7.482985, 13.204794], [1.12719, 9.134305, 12.708884], [0.309999, 6.303472, 19.666288], [0.718595, 4.652152, 19.170377], [0.718595, 4.652152, 17.434971], [1.944382, 5.831666, 16.187586], [0.718595, 4.652152, 14.9402], [0.718595, 4.652152, 13.204794], [0.309999, 6.303472, 12.708884], [-0.507191, 3.472639, 19.666288], [-0.098596, 1.821319, 19.170377], [-0.098596, 1.821319, 17.434971], [1.127191, 3.000833, 16.187586], [-0.098596, 1.821319, 14.9402], [-0.098596, 1.821319, 13.204794], [-0.507191, 3.472639, 12.708884], [9.299101, 0.641806, 19.666288], [4.395954, 8.190693, 19.170377], [4.395954, 8.190693, 17.434971], [0.31, 0.17, 16.187586], [4.395954, 8.190693, 14.9402], [4.395954, 8.190693, 13.204794], [9.299101, 0.641806, 12.708884], [-1.732978, 8.426597, 19.666288], [-1.324383, 6.775277, 19.170377], [-1.324383, 6.775277, 17.434971], [-0.098596, 7.95479, 16.187586], [-1.324383, 6.775277, 14.9402], [-1.324383, 6.775277, 13.204794], [-1.732978, 8.426597, 12.708884], [-2.550169, 5.595764, 19.666288], [8.48191, 3.944444, 19.170377], [8.48191, 3.944444, 17.434971], [-0.915787, 5.123957, 16.187586], [8.48191, 3.944444, 14.9402], [8.48191, 3.944444, 13.204794], [-2.550169, 5.595764, 12.708884], [6.030337, 7.718888, 19.666288], [6.438932, 6.067568, 19.170377], [6.438932, 6.067568, 17.434971], [-2.958765, 7.247082, 16.187586], [6.438932, 6.067568, 14.9402], [6.438932, 6.067568, 13.204794], [6.030337, 7.718888, 12.708884]]}, "relaxed": {"symbols": ["S", "Pt", "Se", "S", "Pt", "Se", "S", "Pt", "Se", "S", "Pt", "Se", "S", "Pt", "Se", "S", "Pt", "Se", "S", "Pt", "Se", "S", "Pt", "Se", "S", "Pt", "Se", "N", "Si", "N", "Mo", "N", "Si", "N", "N", "Si", "N", "Mo", "N", "Si", "N", "N", "Si", "N", "Mo", "N", "Si", "N", "N", "Si", "N", "Mo", "N", "Si", "N", "N", "Si", "N", "Mo", "N", "Si", "N", "N", "Si", "N", "Mo", "N", "Si", "N", "N", "Si", "N", "Mo", "N", "Si", "N", "N", "Si", "N", "Mo", "N", "Si", "N", "N", "Si", "N", "Mo", "N", "Si", "N", "N", "Si", "N", "Mo", "N", "Si", "N", "N", "Si", "N", "Mo", "N", "Si", "N", "N", "Si", "N", "Mo", "N", "Si", "N", "N", "Si", "N", "Mo", "N", "Si", "N"], "cell": [[10.623484, 0.0, 0.0], [-5.311742, 9.200207, 0.0], [0.0, 0.0, 26.943337]], "positions": [[-0.000115, 2.04624, 7.001032], [-0.000826, -0.00064, 8.255134], [1.771977, 1.018396, 9.647316], [-1.770809, 5.113158, 7.002594], [8.852796, 3.068156, 8.257966], [0.003618, 4.093801, 9.650208], [-3.540155, 8.177546, 7.000446], [7.082297, 6.133616, 8.258772], [-1.769598, 7.154586, 9.652363], [3.542274, 2.044164, 7.001648], [3.542008, -0.000803, 8.256623], [5.31347, 1.02004, 9.652297], [1.769199, 5.110787, 7.002115], [1.771253, 3.067151, 8.257656], [3.5436, 4.087316, 9.653028], [0.000553, 8.177383, 7.000773], [0.000103, 6.134176, 8.256477], [1.76811, 7.156284, 9.652625], [7.083542, 2.045005, 7.001394], [7.081511, -0.000232, 8.256562], [8.850415, 1.024604, 9.648088], [5.311108, 5.111115, 7.002438], [5.31239, 3.06669, 8.259439], [7.082554, 4.091951, 9.653193], [3.539357, 8.176169, 7.0], [3.540342, 6.133041, 8.258232], [5.306969, 7.15434, 9.650242], [7.25556, 2.764048, 19.942857], [7.664735, 1.112572, 19.467574], [7.664513, 1.113267, 17.72841], [8.889797, 2.293377, 16.495609], [7.664909, 1.113212, 15.2618], [7.665672, 1.110365, 13.523643], [7.254929, 2.760585, 13.04659], [5.213561, 4.887777, 19.942425], [5.621192, 3.236069, 19.467602], [5.621608, 3.236552, 17.727677], [6.847011, 4.416336, 16.494542], [5.621928, 3.237139, 15.260102], [5.621173, 3.236512, 13.521158], [5.214162, 4.888427, 13.043225], [4.395721, 2.057132, 19.942738], [4.805096, 0.405589, 19.468022], [4.805366, 0.405792, 17.727679], [6.030463, 1.585454, 16.493944], [4.805503, 0.406846, 15.259316], [4.805661, 0.407486, 13.520193], [4.393353, 2.059989, 13.046436], [3.171019, 7.010557, 19.942764], [3.579185, 5.359486, 19.467573], [3.57859, 5.359775, 17.727885], [4.804752, 6.538858, 16.494726], [3.578928, 5.359456, 15.26002], [3.579301, 5.359277, 13.521179], [3.1743, 7.010167, 13.045694], [2.352463, 4.181383, 19.942889], [2.76134, 2.52985, 19.468505], [2.761892, 2.52949, 17.728723], [3.987581, 3.708845, 16.494723], [2.762052, 2.530602, 15.263156], [2.760124, 2.532354, 13.526045], [2.349048, 4.18206, 13.048277], [1.535701, 1.350281, 19.943337], [-3.3665, 8.899226, 19.468331], [-3.366655, 8.898453, 17.728593], [3.170919, 0.878293, 16.495009], [-3.366482, 8.899153, 15.263872], [-3.365058, 8.901722, 13.526686], [1.534381, 1.353027, 13.058594], [1.127498, 9.133178, 19.942992], [1.536188, 7.481945, 19.467523], [1.535655, 7.4826, 17.727385], [2.761601, 8.66191, 16.494255], [1.536256, 7.482303, 15.258219], [1.537161, 7.48091, 13.518464], [1.128887, 9.132422, 13.044274], [0.30941, 6.303631, 19.942755], [0.717554, 4.652623, 19.467933], [0.71803, 4.652893, 17.728083], [1.944217, 5.831594, 16.493451], [0.717179, 4.652355, 15.261128], [0.714615, 4.651755, 13.522603], [0.308133, 6.302468, 13.042899], [-0.508226, 3.472841, 19.942982], [-0.098999, 1.821354, 19.468302], [-0.098792, 1.821585, 17.728925], [1.12707, 3.001444, 16.495978], [-0.099212, 1.82126, 15.266513], [-0.09969, 1.820849, 13.530168], [-0.511475, 3.468962, 13.053853], [9.299379, 0.641469, 19.943318], [4.397534, 8.190256, 19.46828], [4.395849, 8.190089, 17.728733], [0.310138, 0.169663, 16.496452], [4.396854, 8.18946, 15.263178], [4.39971, 8.188934, 13.525598], [9.302303, 0.638864, 13.056413], [-1.732307, 8.426952, 19.943043], [-1.324632, 6.775553, 19.467366], [-1.324124, 6.775585, 17.727341], [-0.098387, 7.954844, 16.492725], [-1.324927, 6.775792, 15.258031], [-1.32534, 6.776287, 13.518867], [-1.732528, 8.430785, 13.046435], [-2.550227, 5.595678, 19.942929], [-2.142936, 3.944008, 19.46784], [-2.142201, 3.945079, 17.728308], [-0.916571, 5.124423, 16.493856], [-2.143566, 3.944578, 15.261371], [-2.144794, 3.942567, 13.522914], [-2.550892, 5.594905, 13.044137], [6.031643, 7.718952, 19.94308], [6.439568, 6.067549, 19.467922], [6.438995, 6.067503, 17.728153], [-2.958478, 7.246989, 16.494359], [6.438838, 6.067109, 15.260615], [6.440086, 6.068051, 13.52191], [6.035204, 7.721384, 13.051751]]}}, "notes_on_the_results": {"warnings": ["One barrier is too near zero for this method to settle the type of alignment."]}, "run_times": ["r²SCAN+rVV10 relaxation of a free sheet in VASP, on 9×9 k-points (3 atoms): 334 s on 16 vCPUs (Intel Xeon).", "r²SCAN and HSE06 bands of a free sheet in VASP, on 18×18 k-points, 2 runs (3 to 7 atoms): 274 to 652 s each on 16 vCPUs (AMD EPYC).", "r²SCAN bands of a free sheet with spin–orbit coupling in VASP, on 36×36 k-points, 2 runs (3 to 7 atoms): 374 to 865 s each on 16 vCPUs (AMD EPYC, Intel Xeon).", "r²SCAN+rVV10 relaxation of a free sheet in VASP, on 11×11 k-points (7 atoms): 274 s on 16 vCPUs (AMD EPYC).", "r²SCAN+rVV10 search for the stack's spacing in VASP, on 2×2 k-points (118 atoms): 865 s on 60 vCPUs (AMD EPYC).", "r²SCAN+rVV10 relaxation of the stack in VASP, on 2×2 k-points (118 atoms): 1,181 s on 60 vCPUs (AMD EPYC).", "r²SCAN+rVV10 energy and dipole of the stack in VASP, on 2×2 k-points (118 atoms): 437 s on 60 vCPUs (AMD EPYC).", "r²SCAN+rVV10 energy and dipole of the stack's lower sheet in VASP, on 2×2 k-points (27 atoms): 100 s on 60 vCPUs (AMD EPYC).", "r²SCAN+rVV10 energy and dipole of the stack's upper sheet in VASP, on 2×2 k-points (91 atoms): 647 s on 60 vCPUs (AMD EPYC)."]}